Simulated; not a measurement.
{"formula": "Sr2Si5N8", "space_group": "Pmn2_1", "property": "relaxed structure and ground state", "method": {"name": "r²SCAN", "program": "ABINIT 10.8.3", "in_general": "The crystal is relaxed with density functional theory in ABINIT, a plane-wave PAW code, using r²SCAN, a meta-GGA functional, with spin. DFT starts from a learned potential's guess (PET-MAD or PET-OMat) where that lies near the starting structure, and from the starting structure too where the guess goes far. A few collinear magnetic orders are tried wherever a moment survives, and the relaxation keeps the starting symmetry unless such an order lowers it. All this is at 0 K, for perfectly ordered crystals, without zero-point energy, spin–orbit coupling, a Hubbard U or long-range dispersion forces. ABINIT's PAW files are the JTH set, which was made with PBE.", "caveats": ["With this program's PAW files, the formation energies of some oxides, nitrides and fluorides lay 0.04 to 0.07 eV per atom from another program's in tests."]}, "structure": {"cell": {"a": 5.697, "b": 6.83, "c": 9.31}, "sites": [["Sr", "2a", 0, 0.117, 0], ["Sr", "2a", 0, 0.1277, 0.3687], ["Si", "2a", 0, 0.5801, 0.907], ["Si", "2a", 0, 0.598, 0.4663], ["Si", "2a", 0, 0.9452, 0.6907], ["Si", "4b", 0.2483, 0.6675, 0.1852], ["N", "2a", 0, 0.4136, 0.5948], ["N", "2a", 0, 0.5753, 0.0965], ["N", "2a", 0, 0.8092, 0.8461], ["N", "2a", 0, 0.8247, 0.5303], ["N", "4b", 0.2469, 0.0873, 0.6962], ["N", "4b", 0.2497, 0.5564, 0.3572]], "relaxed_in": "r²SCAN", "starting_structure": "a calculated one from the Materials Project", "before_relaxation": {"space_group": "Pmn2_1", "cell": {"a": 5.708, "b": 6.839, "c": 9.331}, "sites": [["Sr", "2a", 0, 0.1175, 0], ["Sr", "2a", 0, 0.1288, 0.3683], ["Si", "2a", 0, 0.5801, 0.907], ["Si", "2a", 0, 0.5981, 0.4662], ["Si", "2a", 0, 0.9453, 0.6907], ["Si", "4b", 0.2483, 0.6672, 0.1852], ["N", "2a", 0, 0.4141, 0.5949], ["N", "2a", 0, 0.5747, 0.0964], ["N", "2a", 0, 0.8091, 0.8459], ["N", "2a", 0, 0.8251, 0.5301], ["N", "4b", 0.247, 0.0873, 0.6963], ["N", "4b", 0.2494, 0.5559, 0.3571]]}}, "values": {"volume_Å3_per_atom": 12.08, "density_g_per_cm3": 3.92, "formation_energy_eV_per_atom": -1.401, "band_gap_eV": 3.74, "least_direct_gap_eV": 3.78, "magnetic_order": "none"}, "notes_on_the_results": {"notes": ["Relaxed Sr₂Si₅N₈: space group Pmn2_1, 30 atoms in the primitive cell, 12.08 Å³ per atom, 3.92 g/cm³", "Neighbours: Sr1 has 10 N at 2.54 to 3.26 Å and 1 Si at 3.11 Å [1 more N at 3.81 Å]. Sr2 has 8 N (6 at 2.56 to 2.89 and 2 at 3.26 Å) and 4 Si (1 at 3.25, 2 at 3.33 and 1 at 3.34 Å) [2 more N at 3.37 Å]. Si1, Si2 and Si4 have 4 N at 1.66 to 1.77 Å [SiN₄ tetrahedron, angles 105 to 115°]. Si3 has 4 N (3 at 1.71 and 1 at 1.72 Å) [SiN₄ tetrahedron, angles 106 to 118°]. N1 has 3 Si (1 at 1.74 and 2 at 1.75 Å) and 1 Sr at 2.87 Å. N2 has 3 Si (2 at 1.75 and 1 at 1.76 Å) and 1 Sr at 3.26 Å. N3 and N4 have 2 Si at 1.66 to 1.72 Å (140 to 143° apart) and 3 Sr (1 at 2.54 to 2.56 and 2 at 2.89 Å). N5 has 2 Si at 1.68 and 1.71 Å (125° apart) and 3 Sr (1 at 2.61, 1 at 2.71 and 1 at 3.17 Å). N6 has 3 Si at 1.77 Å and 2 Sr at 2.96 and 3.26 Å. The shortest Si–Si distance is 2.83 Å and Sr–Sr 3.43 Å.", "Formation energy: −1.401 eV per atom, from fcc Sr (space group Fm-3m, ferromagnetic in r²SCAN, unlike the real metal; the moments lower it by about 8 meV per atom), Si (space group Fd-3m) and N₂ molecules.", "Magnetism: no moments survive from a start with parallel spins.", "Band gap (r²SCAN): 3.74 eV, indirect, from a point near k = (0, 0.2, 0) to the zone-boundary point k = (0, 0.5, 0). At their nearest, the two edges' k-points lie 0.28 Å⁻¹ apart. The least direct gap is 3.78 eV, at a point near k = (0, 0.15, 0). Here k is in the reciprocal axes of the conventional cell."]}, "run_times": {"this_calculation": ["ABINIT, r²SCAN single point, 2 runs (30 atoms): 9.3 min (18 k-points, spin-polarised, light settings) and 12 min (72 k-points) on 16 vCPUs (AMD EPYC).", "The learned potential PET-OMat, finite-difference Hessian to precondition DFT's relaxation (30 atoms): 16 s on 4 vCPUs (AMD EPYC).", "ABINIT, r²SCAN relaxation (30 atoms, 18 k-points, 2 steps): 8.7 min on 16 vCPUs (AMD EPYC).", "ABINIT, r²SCAN single point with band energies (30 atoms, 36 k-points, bands at 76 k-points): 15 min on 16 vCPUs (AMD EPYC).", "Together these used 12 vCPU-hours."]}}